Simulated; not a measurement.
{"formula": "Li2SbBS4", "space_group": "Pmn2_1", "property": "effective masses", "method": {"name": "r²SCAN without spin–orbit coupling or phonons, as the bare bands' conductivity masses, averaged over each edge's carriers at 300 K", "program": "The DFT code and BoltzTraP2 26.3.1", "known_error": "In our tests against HSE06 with spin–orbit coupling, r²SCAN's mean masses were 8% off for the electrons of 12 semiconductors and 13% off for the holes of nine, which were mostly too light."}, "notes": ["A carrier's mass is the harmonic mean over directions.", "The distance to the next band is the least at one k-point, among the states within 0.1 eV of the edge.", "Spin–orbit coupling splits a degenerate valence top, and can make the holes' density-of-states mass lighter.", "Coordinates of k are in the reciprocal axes of the conventional cell.", "The remaining notes are on the crystal's structure and ground state.", "The gap in r²SCAN is typically 20 to 30% too narrow, by our tests."], "values": {"electron_mass_mₑ": 0.47, "electron_masses_by_direction_mₑ": {"along b": 0.31, "along c": 0.59, "along a": 0.67}, "electron_density_of_states_mass_mₑ": 0.54, "effective_density_of_conduction_states_at_300_K_per_cm3": 1e+19, "conduction_bottom_at": "zone-boundary point k = (0, 0.5, 0)", "distance_to_the_next_conduction_band_eV": 0.44, "hole_mass_mₑ": 0.35, "hole_masses_by_direction_mₑ": {"along a": 0.12, "along b": 2.2, "along c": 10}, "hole_density_of_states_mass_mₑ": 2.2, "effective_density_of_valence_states_at_300_K_per_cm3": 8.2e+19, "valence_top_at": "zone-boundary point k = (0.5, 0.5, 0.5)", "distance_to_the_next_valence_band_eV": 0.0}, "structure": {"cell": {"a": 8.45, "b": 6.278, "c": 5.728}, "sites": [["Li", "4b", 0.2466, 0.1804, 0], ["Sb", "2a", 0, 0.7191, 0.0112], ["B", "2a", 0, 0.3446, 0.4878], ["S", "2a", 0, 0.3465, 0.1425], ["S", "2a", 0, 0.6424, 0.5827], ["S", "4b", 0.1857, 0.1956, 0.5851]], "relaxed_in": "r²SCAN", "starting_structure": "a calculated one from the Alexandria database"}, "ground_state": {"method": "r²SCAN", "program": "dft", "energy_above_hull_meV_per_atom": 58, "magnetic_order": "none"}, "notes_on_the_results": {"notes": ["Two bands meet at the valence top, to within 5 meV."]}, "run_times": {"this_property": ["r²SCAN single point with band energies, 6 runs (16 atoms, 36 k-points): from 11 s (bands at 42 k-points) to 34 s (bands at 320 k-points) on 16 vCPUs (Intel Xeon), summing to 2.5 min.", "BoltzTraP2, band interpolation and Boltzmann transport (16 atoms, 4 bands, 727 irreducible k-points): 12 s on 4 vCPUs (AMD EPYC).", "Together these used 41 vCPU-minutes."]}}